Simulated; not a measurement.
{"formula": "Li2MgHgI6", "space_group": "R3", "property": "spin–orbit splittings at the band edges", "method": {"name": "r²SCAN with spin–orbit coupling", "program": "dft", "known_error": "In our tests on 11 semiconductors with no atom heavier than tellurium, r²SCAN's split-off energies were typically 5% under the measured ones (in Carrier and Wei, arXiv:cond-mat/0403409), while its gaps are usually too narrow, and its spin splittings have had only one test against measurement (Sakano et al., arXiv:1205.3005)."}, "notes": ["The bands, and so the gap, were made self-consistent with spin–orbit coupling, with no atom moved.", "Coordinates of k are in the reciprocal axes of the conventional cell.", "The remaining notes are on the crystal's structure and ground state.", "The gap of a halide in r²SCAN+rVV10 is typically 25 to 35% too narrow, by our tests.", "With spin–orbit coupling a gap in r²SCAN+rVV10 is usually too narrow, so it needn't be nearer the real one than the gap without."], "caution": "The crystal's structure or ground state is in some doubt; see the notes after the results.", "structure": {"cell": {"a": 7.457, "c": 20.516}, "sites": [["Li", "3a", 0, 0, 0], ["Li", "3a", 0, 0, 0.4567], ["Mg", "3a", 0, 0, 0.6677], ["Hg", "3a", 0, 0, 0.2445], ["I", "9b", -0.0019, 0.6606, 0.3993], ["I", "9b", 0.0114, 0.3728, 0.2341]], "relaxed_in": "r²SCAN+rVV10", "starting_structure": "a calculated one from the Alexandria database"}, "values": {"r²SCAN_gap_without_the_coupling_eV": 2.16, "r²SCAN_gap_with_the_coupling_eV": 1.88, "valence_top_at": "near k = (0.02, 0, 0.02)", "conduction_bottom_at": "near k = (0.69, −0.35, 0.04)", "valence_spin_splitting_meV": 4, "valence_spin_splitting_coefficient_α_eV_Å": 0.11, "conduction_spin_splitting_meV": 61}, "ground_state": {"method": "r²SCAN+rVV10", "program": "dft", "energy_above_hull_meV_per_atom": 35, "magnetic_order": "none"}, "notes_on_the_results": {"notes": ["Without the coupling, the valence edge at Γ has three levels within 113 meV. With it, the second pair of levels there lies 106 meV lower than the first, and the third 442 meV lower. The closest fit to one threefold level has a split-off energy of 379 meV. That doesn't count as a value, since without the coupling another level lies 365 meV lower, and the coupling here may be strong enough to mingle the two.", "Without the coupling, the conduction edge isn't a threefold level that lies clear of the other bands, so it gets no split-off energy.", "Spins at the valence edge: the band's two branches lie 4.2 meV apart. The edge lies 0.021 Å⁻¹ from Γ, where time reversal makes them meet, and under 1 meV higher than the band there. Near Γ they part by 2αk, with a linear coefficient α of 0.11 eV Å across [0 0 1] and next to nothing along it. The spins circle round the point at right angles to k, in Rashba's pattern. Their component along any one axis makes up at most 49% of their squared length, with each direction of k weighted by its splitting squared. Rashba's pattern makes up 89% of the spins' squared length, with the same weights.", "Spins at the conduction edge: the band's two branches lie 61 meV apart. The edge is a valley away from the k-points at which time reversal makes them meet, so it has no linear coefficient. Of such points the band comes nearest to the edge at Γ, 7.0 meV higher, near which its branches part by 2αk, with α of 0.09 eV Å across [0 0 1] and next to nothing along it.", "The remaining notes are on the crystal's structure and ground state.", "The crystal's strongest bonds, judged by their lengths, formed layers before its relaxation, and now form a three-dimensional network."]}, "run_times": {"this_property": ["r²SCAN single point, 2 runs (10 atoms): 10 s (3×3×3 k-mesh) and 27 s (5×5×5 k-mesh) on 4 vCPUs (Intel Xeon).", "r²SCAN single point with band energies, 2 runs (10 atoms, 3×3×3 k-mesh): 11 s (bands at 3 k-points) and 36 s (bands at 50 k-points) on 4 vCPUs (Intel Xeon).", "r²SCAN+SOC single point with band energies (10 atoms, 3×3×3 k-mesh, with a search for the band edges over many further k-points): 29 s on 16 vCPUs (Intel Xeon).", "Together these used 13 vCPU-minutes."]}}